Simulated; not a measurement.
{"formula": "MgZnSe2", "space_group": "Pna2_1", "property": "point defect", "of": {"defect": "Zn vacancy"}, "method": {"name": "HSE06 supercell at one k-point, with the atoms held where r²SCAN+rVV10 left them after a search in PBEsol, and corrected for its size", "program": "VASP 6.6.1, with our DFT code for the band gap and the permittivities, and pydefect 0.10.1 for the correction", "known_error": "This sort of defect wasn't checked systematically, but donors' levels deeper than 0.1 eV were 0.3 eV from measured ones on average, and anion vacancies' 0.5 eV; it binds localised holes less deeply than our study in r²SCAN, by up to 2 eV in the widest gaps."}, "notes": ["Charges from +4 to −2 were calculated, in a supercell of 48 atoms whose images lie 9.7 Å apart. There, at one mean-value k-point, away from Γ, VASP relaxed 51 defect structures with PBEsol, and then, with r²SCAN+rVV10, the best at each charge that the defect held. A relaxation stops, often at its first step in the second functional, once it is predicted to gain under 4 meV more in the first or 8 meV in the second, and that gain is counted. One that runs out of steps may have up to 50 meV left. The size correction (after Kumagai and Oba) uses a static permittivity of 7.7 to 8.1 by axis.", "The remaining notes are on the crystal's structure and ground state.", "The gap in r²SCAN+rVV10 is typically 20 to 30% too narrow, by our tests."], "caution": "Some of these results are doubtful; see the notes after them.", "values": {"host_band_gap_eV": 3.12, "stable_charges": [2, 0, -2], "further_charges_may_be_stable": true, "transition_levels": [{"charges": "+2/0", "above_valence_band_eV": 0.64, "below_conduction_band_eV": 2.48}, {"charges": "0/-2", "above_valence_band_eV": 1.15, "below_conduction_band_eV": 1.97}]}, "structure": {"cell": {"a": 7.081, "b": 8.201, "c": 6.677}, "sites": [["Mg", "4a", 0.0867, 0.1235, 0], ["Zn", "4a", 0.0802, 0.6258, 0.0021], ["Se", "4a", 0.0743, 0.6182, 0.3691], ["Se", "4a", 0.0912, 0.1324, 0.3847]], "relaxed_in": "r²SCAN+rVV10", "starting_structure": "a calculated one from the Alexandria database"}, "ground_state": {"method": "r²SCAN+rVV10", "program": "our DFT code", "energy_above_hull_meV_per_atom": 24, "magnetic_order": "none"}, "notes_on_the_results": {"notes": ["VASP then ran HSE06 on five of the defect's structures and on the perfect cell, with the atoms held. Those are the states that were stable in r²SCAN or might become so, and the hybrid hasn't tested any other charge. The valence-band top is the perfect cell's highest level, moved by r²SCAN's step from its k-point to the true top, and the gap of 3.1 eV is HSE06's by our DFT code.", "As the Fermi level rises through the gap, the defect's charge goes from +2 to 0, then −2. (+2/0) lies 0.64 eV above the valence-band top and 2.48 eV below the conduction-band bottom. It takes more than one electron at once, and there the charge +1 lies at most 0.64 eV higher (which is what a free hole adds to the charge of 0), so the size of any negative U isn't known. (0/−2) lies 1.15 eV above the valence-band top and 1.97 eV below the conduction-band bottom. It takes more than one electron at once, but there the charge −1 lies 0.00 eV higher, so near that a negative U isn't shown.", "Counting from the valence-band top, the study from r²SCAN+rVV10's energies, in the same gap, has (+2/−1) unsettled at 0.55 eV; (−1/−2) at 1.54 eV. That study's energy at a charge of −1 isn't plain r²SCAN's, whose self-interaction tends to spread a carrier. The trapped hole's energy is taken from its orbital, as calculated in the same structure without that carrier.", "At a charge of −2, its 4 nearest Se (at first 2.45 Å away) move about 0.05 Å inwards. At a charge of 0, one Se atom nearby moves 1.1 Å towards the site, and then has 1 Se at 2.42 Å and 2 Mg at 2.65 Å. At a charge of +2, one Se atom nearby moves 3.1 Å, into the empty site, and then has 3 Se at 2.52 to 2.59 Å.", "With self-interaction taken out, the study in r²SCAN traps a hole 1.54 eV from the valence-band top, at a charge of −1. Methods can differ by half an eV or more on such a carrier, even on one structure.", "At a charge of +4, +1 and 0 at least one starting structure didn't settle, or rearranged the whole cell, and is left out. At a charge of 0 or above, the vacancy's holes can bond the anions around it in many ways. So further starting structures brought those anions together, or moved one towards the empty site. The most promising new structures, if any, were also relaxed in r²SCAN+rVV10, and count where it finds them clearly lower. A still lower one isn't ruled out.", "At a charge of +2 it has in effect become Se on Zn's site beside a vacancy of Se. No barrier to that change was calculated, so a plain vacancy may persist, with other levels. Only the nearest neighbours are listed, so longer bonds may be left out.", "HSE06 often makes so wide a gap too narrow, by a few tenths of an eV or, in the widest, by over 2 eV, so levels may lie further from one edge or both than is given, and one just inside the true gap may be missed."]}, "run_times": {"this_property": ["Our DFT code, r²SCAN single point, 2 runs (16 atoms): 19 s (36 k-points) and 34 s (96 k-points) on 4 vCPUs (AMD EPYC).", "Our DFT code, r²SCAN single point with band energies (16 atoms, 36 k-points, bands at 72 k-points): 19 s on 16 vCPUs (AMD EPYC).", "Our DFT code, r²SCAN single point with band energies (16 atoms, 36 k-points, bands at 5 k-points): 22 s on 4 vCPUs (AMD EPYC).", "Our DFT code, HSE06 single point (16 atoms, 36 k-points): 2.2 min on 16 vCPUs (AMD EPYC).", "Our DFT code, r²SCAN single point with band energies (16 atoms, 54 k-points, bands at 4 k-points): 27 s on 4 vCPUs (AMD EPYC).", "Our DFT code, r²SCAN DFPT Γ-point phonons, permittivity and Born charges with their ground state (16 atoms, 48 k-points, further k-points of its own for the field's response): 2.1 min on 16 vCPUs (AMD EPYC).", "pydefect, finite-size charge corrections, 58 runs: 2 to 5 s each on 4 vCPUs, summing to 2.7 min.", "Its runs, timed or not, include those on the perfect crystal, and the semilocal search for the defect's structures."]}}